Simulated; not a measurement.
{"formula": "C8H14ClGaN6S2", "space_group": "P-1", "property": "point defect", "of": {"defect": "Cl vacancy"}, "method": {"name": "DD-RSH-CAM supercell at one k-point, with the atoms held where r²SCAN+rVV10 left them after a search in PBEsol, and corrected for its size", "program": "VASP 6.6.1, with our DFT code for the band gap and the permittivities, and pydefect 0.10.1 for the correction", "known_error": "Seven anion vacancies' levels were 0.2 eV from measured ones on average."}, "notes": ["Charges from +3 to −1 were calculated, in a supercell of 192 atoms whose images lie 13.2 Å apart. There, at one mean-value k-point, away from Γ, VASP relaxed 14 defect structures with PBEsol, and then, with r²SCAN+rVV10, the best at each charge that the defect held. A relaxation stops, often at its first step in the second functional, once it is predicted to gain under 4 meV more in the first or 8 meV in the second, and that gain is counted. One that runs out of steps may have up to 50 meV left. The size correction (after Kumagai and Oba) uses a static permittivity of 3.3 to 5.5 by axis.", "Only the nearest neighbours are listed, so longer bonds may be left out."], "caution": "Some of these results are doubtful; see the notes after them.", "values": {"host_band_gap_eV": 3.53, "stable_charges": [1, 0, -1], "transition_levels": [{"charges": "+1/0", "above_valence_band_eV": 1.87, "below_conduction_band_eV": 1.66}, {"charges": "0/-1", "above_valence_band_eV": 3.37, "below_conduction_band_eV": 0.16}]}, "structure": {"cell": {"a": 7.432, "b": 8.3, "c": 12.78, "alpha": 71.93, "beta": 87.4, "gamma": 63.33}, "sites": [["Ga", "2i", 0.0586, 0.1718, 0.1995], ["C", "2i", 0.0292, 0.8267, 0.2345], ["C", "2i", 0.0585, 0.3017, 0.7665], ["C", "2i", 0.2068, 0.7694, 0.3089], ["C", "2i", 0.2396, 0.7585, 0.9803], ["C", "2i", 0.237, 0.1644, 0.5373], ["C", "2i", 0.3285, 0.5693, 0.3809], ["C", "2i", 0.4687, 0.0165, 0.3213], ["C", "2i", 0.4913, 0.7768, 0.0878], ["N", "2i", 0.0433, 1.0002, 0.8347], ["N", "2i", 0.1962, 0.9326, 0.913], ["N", "2i", 0.2557, 0.9044, 0.3017], ["N", "2i", 0.3672, 0.9997, 0.6288], ["N", "2i", 0.3829, 0.6809, 0.0655], ["N", "2i", 0.4246, 0.8716, 0.357], ["H", "2i", 0.0151, 0.561, 0.2983], ["H", "2i", 0.0483, 0.325, 0.8468], ["H", "2i", 0.123, 0.1344, 0.509], ["H", "2i", 0.1629, 0.2917, 0.5626], ["H", "2i", 0.2199, 0.2324, 0.7572], ["H", "2i", 0.2653, 0.5416, 0.4598], ["H", "2i", 0.3238, 0.1934, 0.4693], ["H", "2i", 0.3288, 0.8921, 0.6574], ["H", "2i", 0.3307, 0.4693, 0.3414], ["H", "2i", 0.3847, 0.9179, 0.0907], ["H", "2i", 0.4176, 0.3101, 0.8326], ["H", "2i", 0.4258, 0.5439, 0.1117], ["H", "2i", 0.41, 0.2062, 0.9762], ["H", "2i", 0.4825, 0.543, 0.399], ["S", "2i", 0.1228, 0.6208, 0.97], ["S", "2i", 0.3332, 0.229, 0.2114], ["Cl", "2i", 0.1532, 0.7201, 0.6782]], "relaxed_in": "r²SCAN+rVV10", "starting_structure": "a measured one from the Crystallography Open Database"}, "ground_state": {"method": "r²SCAN+rVV10", "program": "our DFT code", "energy_above_hull_meV_per_atom": 221, "magnetic_order": "none"}, "notes_on_the_results": {"notes": ["VASP then ran DD-RSH-CAM on three of the defect's structures and on the perfect cell, with the atoms held. Those are the states that were stable in r²SCAN or might become so, and the hybrid hasn't tested any other charge. The valence-band top is the perfect cell's highest level, moved by r²SCAN's step from its k-point to the true top, and the gap of 3.5 eV is DD-RSH-CAM's by our DFT code. DD-RSH-CAM's share of exact exchange falls from 100% at short range to 29% at long range, which is the inverse of the crystal's electronic permittivity, and is half way between at 0.4 Å.", "As the Fermi level rises through the gap, the defect's charge goes from +1 to 0, then −1. (+1/0) lies 1.87 eV above the valence-band top and 1.66 eV below the conduction-band bottom. (0/−1) lies 3.37 eV above the valence-band top and 0.16 eV below the conduction-band bottom.", "Counting from the valence-band top, the study from r²SCAN+rVV10's energies, in HSE06's gap of 2.3 eV, has (+1/0) at 1.23 eV. That puts (+1/0) 1.04 eV below HSE06's conduction-band bottom.", "At a charge of +1, its nearest Ga (at first 2.26 Å away) moves about 0.65 Å outwards, and its nearest H (at first 2.28 Å away) moves by under 0.05 Å on average. At a charge of 0, with one unpaired electron and 56% of the atoms' spin on two N, two C and one Ga, its nearest Ga (at first 2.26 Å away) moves about 0.55 Å outwards, and its nearest H (at first 2.28 Å away) moves by under 0.05 Å on average. At a charge of −1, one H atom nearby moves 2.5 Å, into the empty site, and then has 1 Ga at 1.56 Å.", "At a charge of 0, DD-RSH-CAM leaves a force of 1.3 eV/Å, net of any in the perfect cell, on an atom, so that state might gain up to some tenths of an eV by relaxing.", "In the study in r²SCAN, the last electron at a charge of −1 is bound hardly more deeply, if at all, than one that traps itself in the perfect crystal, which gains perhaps 0.16 eV with its self-interaction avoided. So it may belong or pass to the host, and that charge may not be stable.", "The remaining notes are on the crystal's structure and ground state.", "Its volume ends 5% smaller than in the measured structure from which it began. The calculation leaves out thermal and zero-point expansion.", "In our tests on crystals of molecules, so narrow a gap in r²SCAN+rVV10 was typically 25 to 40% narrower than HSE06's, which may itself be too narrow."]}, "run_times": {"this_property": ["Our DFT code, r²SCAN DFPT permittivity and Born charges with their ground state (64 atoms, 24 k-points, further k-points of its own for the field's response): 82 s on 16 vCPUs (Intel Xeon).", "Our DFT code, RPA@r²SCAN dielectric matrix at one q-point with its ground state (64 atoms, 2 k-points, 2,777 empty bands, 100 eV screening cutoff): 5.2 min on 16 vCPUs (Intel Xeon).", "Our DFT code, DD-RSH-CAM single point (64 atoms, 18 k-points): 5.0 min on 32 vCPUs (Intel Xeon).", "Our DFT code, DD-RSH-CAM's screened stand-in single point with band energies (64 atoms, 18 k-points, bands at 3 k-points): 7.3 min on 32 vCPUs (Intel Xeon).", "Our DFT code, r²SCAN single point, 2 runs (64 atoms): 10 s (18 k-points) and 33 s (75 k-points) on 16 vCPUs (Intel Xeon).", "Our DFT code, r²SCAN single point with band energies, 3 runs (64 atoms): from 30 s (18 k-points, bands at 38 k-points) to 63 s (18 k-points, bands at 95 k-points) on 16 vCPUs (Intel Xeon), summing to 2.2 min.", "Our DFT code, HSE06 single point with band energies (64 atoms, 18 k-points, bands at 2 k-points): 6.1 min on 32 vCPUs (Intel Xeon).", "Our DFT code, r²SCAN DFPT Γ-point phonons, permittivity and Born charges with their ground state (64 atoms, 24 k-points, further k-points of its own for the field's response): 3.7 min on 16 vCPUs (AMD EPYC).", "pydefect, finite-size charge corrections, 17 runs: 2 to 3 s each on 4 vCPUs (AMD EPYC), summing to 42 s.", "Its runs, timed or not, include those on the perfect crystal, and the semilocal search for the defect's structures."]}}